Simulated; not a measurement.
{"formula": "Zr6FeSi2", "space_group": "P-62m", "property": "plasma frequency and Fermi velocity", "method": {"name": "r²SCAN", "program": "The DFT code and BoltzTraP2 26.3.1", "known_error": "In our tests on 28 metals, its plasma frequencies missed the measured ones by 13% in the median and were mostly too high, most of all in the magnets Fe and FeSn, at 1.7 and 2.6 times the measured."}, "notes": ["BoltzTraP2 interpolated the bands from 260 irreducible k-points. The sums over the Fermi surface are at 300 K, without spin–orbit coupling. The plasma frequency is Drude's, unscreened. All electrons are taken to have one mean free path λ, which isn't calculated. Correlations that make electrons heavier are left out.", "These are the figures of the magnetic order that is given, and can change much with that order.", "The remaining notes are on the crystal's structure and ground state.", "r²SCAN puts the magnetic metals Cr, Fe and Co too low in energy beside many of their compounds, so one that has been made can seem unstable, most of all where that element is among its competing phases.", "r²SCAN can give a metal moments that are too large, or that the real one lacks, and can choose the wrong order."], "caution": "The crystal's structure or ground state is in some doubt; see the notes after the results.", "values": {"plasma_frequency_eV": 2.81, "rms_fermi_velocity_1e5_m_per_s": 2.46, "resistivity_times_mean_free_path_1e-16_ohm_m2": 16.9, "lowest_plasma_frequency_eV": 2.24, "highest_plasma_frequency_eV": 3.7, "resistivity_times_mean_free_path_along_best_axis_1e-16_ohm_m2": 10.4, "resistivity_times_mean_free_path_along_worst_axis_1e-16_ohm_m2": 24.5, "spin_polarisation_of_current_percent": 18}, "structure": {"cell": {"a": 7.453, "c": 3.649}, "sites": [["Zr", "3f", 0.4127, 0, 0], ["Zr", "3g", 0.7495, 0, 0.5], ["Fe", "1a", 0, 0, 0], ["Si", "2d", "1/3", "2/3", 0.5]], "relaxed_in": "r²SCAN", "starting_structure": "a calculated one from the Alexandria database"}, "ground_state": {"method": "r²SCAN", "program": "dft", "energy_above_hull_meV_per_atom": 101, "magnetic_order": "ferromagnetic", "kind_of_order_is_decided_in_this_method": false}, "notes_on_the_results": {"notes": ["The plasma frequency is 2.24 eV in the ab plane and 3.70 along c, with a root mean square of 2.81.", "The resistivity times λ is 24.5 × 10⁻¹⁶ Ω m² in the ab plane and 10.4 along c, with a harmonic mean of 16.9.", "The mean plasma frequency is 2.16 eV for the majority spin and 1.80 eV for the minority spin, which add in squares. In these sums the two spins have 0.45 and 0.53 states per eV and atom, with root-mean-square velocities of 2.78 and 2.14 × 10⁵ m/s. With one relaxation time, the current's spin polarisation is 18%, in favour of the majority spin.", "The remaining notes are on the crystal's structure and ground state.", "The magnetic order is undecided, since the lowest states are too close to rank with confidence."]}, "run_times": {"this_property": ["r²SCAN single point with band energies, 5 runs (9 atoms, 672 k-points, spin-polarised): from 24 s (bands at 56 k-points) to 41 s (bands at 320 k-points) on 16 vCPUs (AMD EPYC), summing to 2.6 min.", "BoltzTraP2, band interpolation and Boltzmann transport, 3 runs (9 atoms, 17 bands): from 8 s (56 irreducible k-points) to 10 s (260 irreducible k-points) on 4 vCPUs (AMD EPYC), summing to 27 s.", "Together these used 44 vCPU-minutes."]}}